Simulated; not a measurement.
{"property": "XPS core-level shifts at a defect", "host": "α-Al₂O₃", "formula": "Al2O3", "space_group": "R-3c", "defect": "Ga on a site of Al next to Ga on a site of Al", "symbol": "Ga_Al–Ga_Al(0)", "charge": 0, "series": ["Core-level shifts of Ga in α-Al₂O₃", "Core-level shifts of the host's atoms around a guest on a site of Al next to Ga on a site of Al in α-Al₂O₃"], "method": "Every value is calculated by DFT, and not measured, in the plane-wave PAW program VASP 6.6.1. The cell has 190 sites, on a lattice from r²SCAN in our DFT code, with one mean-value k-point, a cutoff of 410 eV, a finer grid for the density than usual and the PAW files Al_GW, Ga_d_GW and O. The start is the lowest state of this charge in an earlier search of many sites, shapes and spins, in r²SCAN and HSE06. Its relaxation is in the meta-GGA r²SCAN, as a closed shell. That state's bonds, charges and core levels are used to choose at most three atoms, within 5.5 Å of the defect. On that structure, r²SCAN, the screened hybrid HSE06 and the GGA PBEsol give each one's binding energy as the difference of two total energies (ΔSCF), without and with a whole core hole. Its electron leaves the cell, the valence electrons relax, and the atoms and the other core electrons are held. The hole has no spin, and there is no spin–orbit coupling. Such an energy holds a constant of the PAW file, so only its shift is given, from a reference in the same supercell. Our own code aligns each cell with the perfect one by its far atoms' core levels, and takes out the potential of a charged defect's images, as Kumagai and Oba's point charges (Phys. Rev. B 89, 195205) in the crystal's calculated static permittivity. Bader charges are from critic2, with the smooth valence density summed in the whole density's basins, so they can differ from all-electron ones. The warm-ups start from neutral atoms' density, which in a charged cell draws a harmless warning from VASP's mixer (BRMIX).", "definitions": "A positive shift is to a higher binding energy. It's that between two peaks of one sample, with one Fermi level, in the limit of few defects. A defect that moves the Fermi level also moves all the peaks together, which isn't counted. A charged defect's own potential is counted, with no screening by free carriers or by a nearby defect of the other sign. The initial-state part is from the Kohn–Sham core level in the ground state, and the screening part is the rest, which is negative where the electrons screen the hole better than at the reference. The final state is the one that an SCF with a closed shell reached, and there are no satellites, widths or intensities. Few atoms lie beside a dilute defect, so a shift doesn't show that its peak could be seen. A small v is a vacancy.", "lab_check": "This method missed its lab check, whose mark was a mean miss of 25%. On 36 shifts of a host's atom with one or two known bonds changed, r²SCAN's mean miss was 0.63 eV, or 56% of the measured shifts' mean size (59% in HSE06 and 52% in PBEsol). Of the 34 that were measured at 0.3 eV or more, it gave 33 the right sign and 1 almost no shift, but it gave the smaller shift of Si–H in silicon the wrong sign. All are lines of O, C, Si, Ge or As, so no metal's line was checked, and none was measured at a lone defect in a bulk crystal. They are of the same bond at a surface, at an interface or in a film, where its strain, screening and charge differ. Our shift was too large in 13 of the 14 where our defect was charged (mostly O–H), and too small in 15 of the 22 where it was neutral. On 6 shifts between two forms of a guest, mostly in heavily doped or implanted samples, r²SCAN's mean miss was 2.55 eV (89%), with every sign right. Most of that miss is from two shifts in SiO₂ between forms of opposite charge, which it made about 2.5 times too large.", "known_error": "In our tests in r²SCAN, a cell about twice as large moved 35 shifts at 16 charged defects by a mean 0.02 eV (1.5% of their mean size) and at most 0.08, and 12 shifts at 6 neutral ones by a mean 0.04 eV (6%) and at most 0.15, at a deep defect in silicon. A cutoff of 600 eV with harder PAW files for the light elements moved 20 shifts by a mean 0.01 eV (0.7%). Like atoms' core levels in the perfect cells differ by up to 0.04 eV, and mostly by under 0.01, so a shift of under 0.1 eV means little. Searching 61 defects again, with three times the random moves, found a lower state at 7 of their 183 stable charges (4%).", "lines": [{"line": "Ga 2p", "atom": "Ga1", "which": "the defect's own Ga", "neighbours_in_r²SCAN": "6 O at 1.90 to 2.05 Å", "Bader_charge_in_r²SCAN_e": 1.98, "against": "the line of Ga_Al(0) in the same crystal", "shift_eV": {"r²SCAN": -0.06, "HSE06": -0.06, "PBEsol": -0.06}, "agreement_between_methods": "The three methods agree that it's within 0.1 eV of zero. They span 0.00 eV.", "parts_in_r²SCAN_eV": {"initial_state": -0.06, "screening": 0.0}, "alignment_and_images_included_in_r²SCAN_eV": 0.0, "reference_sites_in_r²SCAN": [{"neighbours": "6 O at 1.90 to 2.05 Å", "Bader_charge_e": 1.98}]}, {"line": "O 1s", "atom": "O9", "which": "the O whose bonds the defect changes most, or one of several such, which is on or near a site of its own, 2.0 Å from the nearest part of the defect", "neighbours_in_r²SCAN": "2 Al at 1.85 Å and 2 Ga at 2.05 Å", "Bader_charge_in_r²SCAN_e": -1.54, "against": "the line of O in the perfect crystal", "shift_eV": {"r²SCAN": -0.28, "HSE06": -0.26, "PBEsol": -0.27}, "agreement_between_methods": "The three methods agree on the sign. They span 0.02 eV, or 7% of their mean size.", "parts_in_r²SCAN_eV": {"initial_state": 0.04, "screening": -0.32}, "alignment_and_images_included_in_r²SCAN_eV": 0.02, "reference_sites_in_r²SCAN": [{"neighbours": "4 Al at 1.86 to 1.97 Å", "Bader_charge_e": -1.68}]}], "structure_in_r²SCAN": {"shape": "One Ga lies on a 6-fold site of Al, with 6 O at 1.90 to 2.05 Å. One Ga lies on a 6-fold site of Al, with 6 O at 1.90 to 2.05 Å. Those two atoms are 2.75 Å apart.", "largest_force_eV_per_Å": 0.02, "triplet_above_the_closed_shell_at_this_structure_and_k_point_eV": 7.26, "nearest_and_most_shifted_atoms": {"columns": "atom, x, y and z (Å from the defect's middle), Bader charge (e), and initial-state shift (eV; Al 2p, Ga 2p and O 1s) from its own site in the perfect crystal, or for one of the defect's own atoms from its reference", "rows": ["Ga1 0.000 0.000 -1.373 +1.98 -0.06", "Ga2 0.000 0.000 1.373 +1.98 -0.06", "O3 -0.759 1.545 2.188 -1.58 +0.18", "O4 1.717 -0.116 2.188 -1.58 +0.18", "O5 -0.959 1.430 -2.188 -1.57 +0.18", "O6 -0.759 -1.545 -2.188 -1.57 +0.18", "O7 1.717 0.115 -2.188 -1.57 +0.18", "O8 -0.959 -1.429 2.188 -1.58 +0.18", "O9 0.759 1.315 0.000 -1.54 +0.04", "O10 -1.518 0.000 0.000 -1.54 +0.03", "O11 0.759 -1.315 0.000 -1.54 +0.03", "Al12 -0.001 2.770 0.843 +2.52 -0.03", "Al13 -0.002 -2.770 -0.843 +2.52 -0.03", "Al14 -2.398 1.387 -0.843 +2.52 -0.03", "Al15 2.399 -1.385 0.843 +2.52 -0.03", "Al16 2.400 1.383 -0.843 +2.52 -0.03"]}, "references": {"Ga_Al(0)": "One Ga lies on a 6-fold site of Al, with 6 O at 1.90 to 2.05 Å."}, "primitive_cell_Å": ["-4.7596 0.0000 0.0000", "2.3798 -4.1219 0.0000", "-2.3798 1.3740 4.3321"], "supercell_matrix": [[-2, -3, -1], [0, 2, -1], [3, 0, -1]], "nearest_image_Å": 12.7}, "run_times": ["r²SCAN relaxation in VASP, with core levels and a triplet's single point, 2 runs (190 atoms): 518 to 519 s each on 16 vCPUs (AMD EPYC, Intel Xeon).", "r²SCAN relaxation of the perfect cell in VASP, with core levels (190 atoms): 185 s on 16 vCPUs (Intel Xeon).", "r²SCAN single point in VASP, and its Bader charges in critic2, 3 runs (190 atoms): 395 to 488 s each on 16 vCPUs (AMD EPYC, Intel Xeon).", "r²SCAN single points without a core hole and with each, in VASP, from a semilocal warm-up, 3 runs (190 atoms): 357 to 729 s each on 16 vCPUs (AMD EPYC).", "HSE06 single point without a core hole, in VASP, from a semilocal warm-up, 3 runs (190 atoms): 898 to 1,175 s each on 16 vCPUs (AMD EPYC).", "HSE06 single point with a core hole, in VASP, from a semilocal warm-up, 4 runs (190 atoms): 961 to 1,561 s each on 16 vCPUs (AMD EPYC, Intel Xeon).", "PBEsol single points without a core hole and with each, in VASP, from a semilocal warm-up, 3 runs (190 atoms): 281 to 413 s each on 16 vCPUs (AMD EPYC, Intel Xeon).", "PBEsol single point without a core hole, in VASP, from a semilocal warm-up (190 atoms): 137 s on 16 vCPUs (AMD EPYC)."]}